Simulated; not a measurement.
{"formula": "Ca2InSn", "space_group": "P4/mmm", "property": "plasma frequency and Fermi velocity", "method": {"name": "r²SCAN", "program": "The DFT code and BoltzTraP2 26.3.1", "known_error": "In our tests on 28 metals, its plasma frequencies missed the measured ones by 13% in the median and were mostly too high, most of all in the magnets Fe and FeSn, at 1.7 and 2.6 times the measured."}, "notes": ["BoltzTraP2 interpolated the bands from 420 irreducible k-points. The sums over the Fermi surface are at 300 K, without spin–orbit coupling. The plasma frequency is Drude's, unscreened. All electrons are taken to have one mean free path λ, which isn't calculated. Correlations that make electrons heavier are left out."], "values": {"plasma_frequency_eV": 4.67, "rms_fermi_velocity_1e5_m_per_s": 8.86, "resistivity_times_mean_free_path_1e-16_ohm_m2": 22.3, "lowest_plasma_frequency_eV": 3.6, "highest_plasma_frequency_eV": 5.13, "resistivity_times_mean_free_path_along_best_axis_1e-16_ohm_m2": 21.3, "resistivity_times_mean_free_path_along_worst_axis_1e-16_ohm_m2": 24.4}, "structure": {"cell": {"a": 4.925, "c": 4.571}, "sites": [["Ca", "2e", 0, 0.5, 0.5], ["In", "1a", 0, 0, 0], ["Sn", "1c", 0.5, 0.5, 0]], "relaxed_in": "r²SCAN", "starting_structure": "a calculated one from the Alexandria database"}, "ground_state": {"method": "r²SCAN", "program": "dft", "energy_above_hull_meV_per_atom": 60, "magnetic_order": "none"}, "notes_on_the_results": {"notes": ["The plasma frequency is 5.13 eV in the ab plane and 3.60 along c, with a root mean square of 4.67. On their own k-mesh, these sums have 0.30 states per eV and atom at the Fermi level.", "The resistivity times λ is 21.3 × 10⁻¹⁶ Ω m² in the ab plane and 24.4 along c, with a harmonic mean of 22.3.", "The remaining notes are on the crystal's structure and ground state.", "Another structure of this formula, one from Alexandria in space group P2_1/m, lies 43 meV per atom below the crystal."]}, "run_times": {"this_property": ["r²SCAN single point with band energies, 5 runs (4 atoms, 384 k-points): from 9 s (bands at 75 k-points) to 23 s (bands at 320 k-points) on 4 vCPUs (Intel Xeon), summing to 85 s.", "BoltzTraP2, band interpolation and Boltzmann transport, 3 runs (4 atoms, 6 bands): from 10 s (420 irreducible k-points) to 12 s (180 irreducible k-points) on 4 vCPUs (Intel Xeon), summing to 34 s.", "Together these used 7.9 vCPU-minutes."]}}